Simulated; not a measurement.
{"formula": "NaPb2PuCl8", "space_group": "P2/m", "property": "effective masses", "method": {"name": "r²SCAN+rVV10 without spin–orbit coupling or phonons, as the bare bands' conductivity masses, averaged over each edge's carriers at 300 K", "program": "The DFT code and BoltzTraP2 26.3.1"}, "notes": ["A carrier's mass is the harmonic mean over directions.", "The distance to the next band is the least at one k-point, among the states within 0.1 eV of the edge.", "A density-of-states mass is that of one band with both spins which would hold as many carriers.", "The moments are held in their order, which a real crystal may have lost at 300 K. Another order, even of nearly the same energy, can halve or double a heavy mass.", "Values are capped at 50 mₑ. A heavier mass is only rough, and the interpolation's noise can make it far too light.", "In reality an actinide's 5f bands are much changed by spin–orbit coupling and by correlation, which are left out, so the figures for any edge that is made of them are only a rough guide.", "Coordinates of k are in the reciprocal axes of the conventional cell.", "The remaining notes are on the crystal's structure and ground state.", "A partly filled 5f shell has several states in r²SCAN, and a calculation can end in one that is up to 0.1 eV per atom above the lowest, with another gap and another ranking of the magnetic orders.", "r²SCAN puts the filled 5f levels of plutonium too high and the empty ones too low, so the real gap may be much wider than r²SCAN's, as it was by 1.5 to 2 eV in our tests of three dioxides.", "With spin–orbit coupling a gap in r²SCAN+rVV10 is usually too narrow, so it needn't be nearer the real one than the gap without.", "r²SCAN+rVV10 can choose the wrong magnetic order, or give one to a crystal that really has none."], "caution": "Some of these results are doubtful; see the notes after them.", "values": {"electron_mass_mₑ": 10, "electron_masses_by_direction_mₑ": {"along [101]": 3.6, "at 2° from [10−1]": "over 50", "along b": "over 50"}, "electron_density_of_states_mass_mₑ": 9.8, "effective_density_of_conduction_states_at_300_K_per_cm3": 7.7e+20, "conduction_bottom_at": "zone-boundary point k = (0.5, 0, −0.5)", "distance_to_the_next_conduction_band_of_its_spin_eV": 0.02, "distance_to_the_conduction_bottom_of_the_other_spin_eV": 1.48, "hole_mass_mₑ": "over 50", "hole_masses_by_direction_mₑ": {"at 13° from [101]": "over 50", "at 12° from [10−1]": "over 50", "along b": "over 50"}, "hole_density_of_states_mass_mₑ": 21, "effective_density_of_valence_states_at_300_K_per_cm3": 2.4e+21, "valence_top_at": "zone-boundary point k = (0, 0.5, 0)", "distance_to_the_next_valence_band_of_its_spin_eV": 0.05, "distance_to_the_valence_top_of_the_other_spin_eV": 1.4}, "structure": {"cell": {"a": 6.374, "b": 8.577, "c": 6.561, "beta": 90.11}, "sites": [["Na", "1a", 0, 0, 0], ["Pb", "2l", 0.5, 0.2391, 0.5], ["Pu", "1b", 0, 0.5, 0], ["Cl", "2m", 0.2507, 0, 0.6559], ["Cl", "2n", 0.2356, 0.5, 0.6554], ["Cl", "4o", 0.2373, 0.2568, 0.1404]], "relaxed_in": "r²SCAN+rVV10", "starting_structure": "a calculated one from the Alexandria database"}, "ground_state": {"method": "r²SCAN+rVV10", "program": "dft", "energy_above_hull_meV_per_atom": 68, "magnetic_order": "ferromagnetic", "kind_of_order_is_decided_in_this_method": false}, "notes_on_the_results": {"notes": ["Electrons, whose edge lies at the zone-boundary point k = (0.5, 0, −0.5): 3.60 mₑ along [101], 120 at 2° from [10−1] and 2200 along b, with a harmonic mean of 10.5. Their density-of-states mass, that of one band with both spins which would hold as many carriers as all their valleys do, is 9.76 mₑ. At the edge's own wavevector, the next band of its spin lies 0.13 eV higher. Among the states within 0.1 eV of the edge, that vertical distance falls to about 0.02 eV. The other spin's edge lies about 1.48 eV higher.", "Holes, whose edge lies at the zone-boundary point k = (0, 0.5, 0): 340 mₑ at 13° from [101], 1100 at 12° from [10−1] and 9500 along b, with a harmonic mean of 770. Their density-of-states mass, that of one band with both spins which would hold as many carriers as all their valleys do, is 21.1 mₑ. At the edge's own wavevector, the next band of its spin lies 0.07 eV lower. Among the states within 0.1 eV of the edge, that vertical distance falls to about 0.05 eV. The other spin's edge lies about 1.40 eV lower.", "HSE06 puts the valence top at Γ, so the holes' masses may differ from these.", "The gap of these bands, 1.11 eV, is well under HSE06's, 3.43, so their edges may be other states than the real ones, or have other shapes.", "The remaining notes are on the crystal's structure and ground state.", "The ground state's moments on plutonium are the spins alone, without the orbital moments that spin–orbit coupling brings. The real moments on plutonium, and their order, may be quite different, or they may vanish.", "The magnetic order is undecided, since the lowest states are too close to rank with confidence."], "on_the_method": {"known_error": "We have no test on magnets or on bands as narrow as its electrons' and holes', whose masses depend strongly on the functional, and whose real carriers often hop as small polarons."}}, "run_times": {"this_property": ["r²SCAN+rVV10 single point with band energies, 4 runs (12 atoms, 108 k-points, spin-polarised): from 41 s (bands at 52 k-points) to 2.2 min (bands at 320 k-points) on 16 vCPUs, summing to 4.7 min.", "BoltzTraP2, band interpolation and Boltzmann transport (12 atoms, 5 bands, 287 irreducible k-points): 3 s on 4 vCPUs (Intel Xeon).", "Together these used 75 vCPU-minutes."]}}